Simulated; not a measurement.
{"formula": "Mg3NiAl3Ge2", "space_group": "P-62m", "property": "optical response and colour of a metal", "method": {"name": "r²SCAN", "program": "dft", "known_error": "In our tests on 21 metals, its reflectance near 633 nm missed the measured one by 4 percentage points in the median, but by 19 to 28 in copper, TiN and AuAl₂, and in an earlier test by 38 in VN."}, "notes": ["The spectrum is that of independent particles, without local fields or spin–orbit coupling. The free electrons' damping isn't calculated, but taken as 0.1 eV. The transitions between bands are smeared by 0.1 eV, and their lifetimes, which would smooth peaks and dips, are left out.", "A reflectance is a flat surface's at normal incidence, and the colour is that of its mirror reflection in daylight. They and ε are means over polarisations. The film is free-standing and has that mean ε, and the sunlight is AM1.5G. The sphere is far smaller than the wavelength, and a value for a range is a mean over photon energy. The dip is the lowest clear local minimum from 390 to 750 nm, and its place is only rough.", "The lowest plasmon is taken as the first energy at which ε₁ rises through zero with an ε₂ under 2, or under 5 if that zero is sharp. The strongest peak of energy loss can lie far higher. Over 8 eV ε₁ often grazes zero, so the plasmon can be many eV wide, and another zero could have counted. Its energy hasn't been tested against measurement."], "structure": {"cell": {"a": 6.709, "c": 3.88}, "sites": [["Mg", "3f", 0.3938, 0, 0], ["Ni", "1a", 0, 0, 0], ["Al", "3g", 0.7641, 0, 0.5], ["Ge", "2d", "1/3", "2/3", 0.5]], "relaxed_in": "r²SCAN", "starting_structure": "a calculated one from the Alexandria database"}, "values": {"unscreened_plasma_energy_of_free_electrons_eV": 4.4, "least_unscreened_plasma_energy_over_polarisations_eV": 3.55, "polarisation_of_plasmon_and_onset": "along c", "lowest_plasmon_eV": 15.9, "interband_onset_eV": null, "reflectance_percent": {"450 nm": 58, "550 nm": 62, "633 nm": 65, "650 nm": 65}, "permittivity_at_633_nm": {"ε1": 11, "ε2": 37}, "dip_in_reflectance": {"wavelength_nm": 500, "reflectance_percent": 57}, "interband_ε2": {"0.5 eV": 14, "0.75 eV": 22, "1 eV": 13, "1.25 eV": 13, "1.5 eV": 31, "2 eV": 37, "3 eV": 26, "5 eV": 7.3}, "colour_CIELAB": {"L*": 83, "a*": 3, "b*": 4, "C*": 5}, "sunlight_absorbed_by_an_opaque_piece_percent": 41, "daylight_through_a_10_nm_film_percent": 12, "width_of_hyperbolic_range_eV": 0.0, "absorption_of_a_small_sphere_in_water_um2_per_um3": {"400 to 700 nm": 9.7, "700 to 1350 nm": 3.0}, "mean_interband_ε2_from_800_to_2500_nm": 18}, "ground_state": {"method": "r²SCAN", "program": "dft", "energy_above_hull_meV_per_atom": 67, "magnetic_order": "none"}, "notes_on_the_results": {"notes": ["The free electrons' plasma energy is 4.40 eV (3.6 across c and 5.7 along c). The plasmon is given for light polarised along c, where the crystal conducts best. That polarisation's ε₁ first rises through zero at 1.03 eV, but with an ε₂ of 12 that is too damped to count as a plasmon. The lowest zero that is sharp, or has little loss, is the plasmon at 15.90 eV.", "Up to 8 eV, the mean ε₂ of the transitions between bands has local peaks of 22 at 0.7 eV and 37 at 2.0 eV. For light polarised along c, the ε₂ of the transitions between bands is already over 1 at 0.3 eV, the lowest energy that is looked at, so no onset is given. A clear window, in which it stays under 1 just above the plasmon, is looked for only where the plasmon lies under 5 eV.", "At 633 nm, by axis, ε is 25 + 45i across c and −17 + 20i along c. Depending on the polarisation, it reflects 62% across c and 73% along c, a contrast of 11 points.", "Between 0.5 and 5 eV, a small sphere of it in water absorbs with its most prominent peak at 1.00 eV, where its cross-section for each volume is 5.8 μm² per μm³ and ε is −3.5 + 11i for the polarisation that absorbs most. By 5 eV that cross-section has risen further, to 52. The sphere's plasmon needs ε₁ near −3.5 and a small ε₂.", "From 1.59 eV to 2.48 eV, ε₁ is negative for one polarisation and positive for another, and that is the widest of several such stretches. But to count as hyperbolic it has to be larger in size than ε₂ in both, and no such range is 0.05 eV wide. Within that stretch it comes nearest at 1.87 eV, where ε is 27 + 41i across c and −18 + 28i along c."]}, "run_times": {"this_property": ["r²SCAN single point with independent-particle optics (9 atoms, 539 k-points, 94 bands, k·p interpolation between the k-points): 83 s on 4 vCPUs (AMD EPYC)."]}}